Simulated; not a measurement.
{"formula": "SrCoRhAs2", "space_group": "I-4m2", "property": "magnetic ordering temperature, exchange couplings and magnons", "method": {"name": "r²SCAN linear response, with a classical Monte Carlo", "program": "The DFT code and UppASD 6.0.2"}, "notes": ["The spins are turned slightly, with all the electrons free to relax, and the energy is mapped on E = −Σ J e·e over pairs of unit vectors, so a positive J favours parallel spins.", "The Curie–Weiss temperature is much rougher than an ordering temperature, and can have the wrong sign where couplings compete.", "A coupling's neighbours are the number of such pairs that an atom of its first site has, on average.", "The remaining notes are on the crystal's structure and ground state.", "r²SCAN puts the magnetic metals Cr, Fe and Co too low in energy beside many of their compounds, so one that has been made can seem unstable, most of all where that element is among its competing phases.", "r²SCAN can give a metal moments that are too large, or that the real one lacks, and can choose the wrong order."], "caution": "Some of these results are doubtful; see the notes after them.", "structure": {"cell": {"a": 4.082, "c": 11.632}, "sites": [["Sr", "2a", 0, 0, 0], ["Co", "2c", 0, 0.5, 0.25], ["Rh", "2d", 0, 0.5, 0.75], ["As", "4e", 0, 0, 0.358]], "relaxed_in": "r²SCAN", "starting_structure": "a calculated one from the Alexandria database"}, "values": {"neel_temperature_K": 343, "mean_field_temperature_K": 580, "curie_weiss_temperature_K": 77, "model_keeps_the_order": true, "magnon_bandwidth_meV": 297, "fastest_magnon_speed_km_per_s": 85, "slowest_magnon_speed_km_per_s": 9.8, "mean_spins_with_what_they_induce_μB": {"Co": 1.49}, "chief_couplings": [{"pair": "Co–Co", "distance_Å": 4.08, "neighbours": 4, "spins": "opposed", "J_meV": -15.9}, {"pair": "Co–Co", "distance_Å": 5.77, "neighbours": 4, "spins": "parallel", "J_meV": 18.3}, {"pair": "Co–Co", "distance_Å": 6.49, "neighbours": 4, "spins": "opposed", "J_meV": 1.2}, {"pair": "Co–Co", "distance_Å": 6.49, "neighbours": 4, "spins": "parallel", "J_meV": 0.9}, {"pair": "Co–Co", "distance_Å": 8.16, "neighbours": 4, "spins": "parallel", "J_meV": 1.0}, {"pair": "Co–Co", "distance_Å": 9.13, "neighbours": 8, "spins": "opposed", "J_meV": -0.9}]}, "ground_state": {"method": "r²SCAN", "program": "dft", "energy_above_hull_meV_per_atom": 7, "magnetic_order": "antiferromagnetic"}, "notes_on_the_results": {"notes": ["In this calculation it is a metal.", "All of one atom's couplings add up to: Co +151 meV. In such a sum each counts as positive where it favours this order. The model fades them out between 12 and 24 Å, and each sum is of the faded ones, though the chief couplings are given whole. In the model, parallel spins lie 65 meV per spin above this order, with the structure held.", "In the model this order is stable against every small turn, so no spiral, canting or other order lies lower.", "In one direction its order has next to no stiffness, since its layers or chains are hardly coupled or since couplings cancel, and a lone layer or chain of such spins never quite orders. So the Monte Carlo's figure is only an estimate: the temperature at which the order spreads across the finite sample that was simulated, or across one of its layers. Whether and where the real crystal orders would depend on its anisotropy and on quantum fluctuations, which are left out.", "The magnons are from linear spin-wave theory without anisotropy. The higher magnons would be broadened by the electrons' spin flips.", "The response is on a k-mesh of 648 points, with a smearing of 0.1 eV.", "A metal's distant couplings converge slowly. In our test on 142 metals of up to 16 atoms, by the force theorem, a k-mesh 1.5 times as fine, with the couplings faded out by 36 Å, changed the mean-field temperature by a median 1%. It changed those stiffnesses and magnon speeds that we would give as values by a median 3%, and one in ten by over 14%, and it reversed the order's stability against small turns in 9 of the metals."]}, "run_times": {"this_property": ["r²SCAN single point (10 atoms, 96 k-points, spin-polarised, light settings): 12 s on 4 vCPUs (AMD EPYC).", "r²SCAN single point with exchange couplings (10 atoms, 648 k-points, spin-polarised): 6.7 min on 16 vCPUs (Intel Xeon).", "UppASD, classical Heisenberg Monte Carlo temperature scan with the model's ground state and spin waves (2 spins and 632 couplings per cell, supercells of some thousands of spins): 7.3 min on 2 vCPUs (AMD EPYC).", "Together these used 2.0 vCPU-hours."]}}